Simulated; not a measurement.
{"formula": "CuAs2O4", "space_group": "P4_2/mbc", "property": "the optical frequencies, with the atoms that move in each", "method": {"name": "lattice dynamics at Γ, starting from the crystal as relaxed in RPBE", "program": "our DFT code", "run_in": "RPBE", "as_run": ["Our DFT code calculated the vibrations at Γ by perturbation theory in RPBE, for the relaxed crystal, in its magnetic order."], "in_general": "The harmonic frequencies at the zone centre of the primitive cell are calculated in the ground state's own method and magnetic order, for a metal or an insulator. They leave out the longitudinal shift, anharmonicity and the rest of the zone, so they can't show that a crystal is stable. Against 15 or more crystals' measurements, r²SCAN's and HSE06's highest frequency was typically 2 or 3% off, more if soft. Our DFT code gives the force constants, or VASP the forces on displaced atoms, from which our own scripts take them. The scripts impose the crystal's symmetry and the acoustic sum rule, and find the modes."}, "notes": ["Our DFT code calculated the vibrations at Γ by perturbation theory in RPBE, for the relaxed crystal, in its magnetic order."], "caution": "Some of these results are doubtful; see the notes after them.", "structure": {"cell": {"a": 10.594, "c": 5.717}, "sites": [["Cu", "4d", 0, 0.5, 0.25], ["As", "8h", 0.1365, 0.2486, 0], ["O", "8g", 0.2534, 0.7534, 0.25], ["O", "8h", 0.0904, 0.4143, 0]], "relaxed_in": "RPBE", "starting_structure": "a measured one from the Crystallography Open Database"}, "values": {"lowest_optical_vibration_at_Γ_in_cm⁻¹": -14, "highest_vibration_at_Γ_without_the_longitudinal_shift_in_cm⁻¹": 730}, "notes_on_the_results": {"notes": ["Optical vibrations at Γ in cm⁻¹, each with the element that has the largest share of its kinetic energy: 14i (×2, 49% O), 12i (81% O), 8 (73% As), 17 (61% As), 17 (×2, 49% As), 20 (78% O), 21 (74% As), 32 (×2, 45% As), 73 (×2, 66% O), 81 (51% O), 87 (51% O), 87 (×2, 64% O), 101 (55% As), 103 (55% As), 110 (×2, 97% Cu), 142 (45% Cu), 143 (44% Cu), 151 (59% As), 154 (58% As), 166 (×2, 60% Cu), 168 (×2, 55% As), 182 (42% O), 184 (42% O), 225 (×2, 38% As), 227 (66% As), 228 (66% As), 234 (×2, 72% O), 248 (×2, 47% As), 265 (68% O), 273 (66% O), 319 (×2, 81% O), 325 (55% As), 327 (54% As), 354 (×2, 41% As), 368 (46% Cu), 372 (43% Cu), 400 (×2, 99% O), 409 (66% O), 411 (×2, 67% O), 413 (67% O), 418 (85% O), 419 (85% O), 419 (×2, 83% O), 452 (77% O), 453 (×2, 73% O), 469 (77% O), 515 (×2, 88% O), 518 (75% O), 518 (75% O), 527 (99% O), 528 (100% O), 541 (×2, 92% O), 575 (90% O), 576 (90% O), 645 (×2, 88% O), 701 (91% O), 709 (91% O), 709 (×2, 91% O), 716 (91% O), 730 (90% O). In a polar crystal these are the transverse frequencies.", "The lowest frequency is too near zero to tell whether the crystal would distort, since for such a vibration a real one under 25 cm⁻¹ can't be told from an imaginary one.", "By site, the lowest vibration's kinetic energy is 49% O1 and 48% As.", "With an imaginary vibration, no element's frequency in step with its copies is given, nor the root mean square of all."], "on_the_method": {"caveats": ["The lowest frequency is too near zero to tell whether the crystal would distort, since for such a vibration a real one under 25 cm⁻¹ can't be told from an imaginary one."]}}, "run_times": {"this_calculation": ["Our DFT code, RPBE DFPT Γ-point phonons with their ground state (28 atoms, 54 k-points, spin-polarised): 28 min on 16 vCPUs (AMD EPYC).", "Our DFT code, RPBE DFPT Γ-point phonons with their ground state (28 atoms, 160 k-points, spin-polarised): 80 min on 32 vCPUs (AMD EPYC).", "Together these used 50 vCPU-hours."]}}